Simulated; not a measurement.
{"formula": "CsWAsO6", "space_group": "Ima2", "property": "spin–orbit splittings at the band edges", "method": {"name": "r²SCAN with spin–orbit coupling", "program": "dft", "known_error": "In our tests on 11 semiconductors with no atom heavier than tellurium, r²SCAN's split-off energies were typically 5% under the measured ones (in Carrier and Wei, arXiv:cond-mat/0403409), while its gaps are usually too narrow, and its spin splittings have had only one test against measurement (Sakano et al., arXiv:1205.3005)."}, "notes": ["The bands, and so the gap, were made self-consistent with spin–orbit coupling, with no atom moved.", "Coordinates of k are in the reciprocal axes of the conventional cell.", "The remaining notes are on the crystal's structure and ground state.", "The gap in r²SCAN is typically 20 to 30% too narrow, by our tests."], "values": {"r²SCAN_gap_without_the_coupling_eV": 2.75, "r²SCAN_gap_with_the_coupling_eV": 2.74, "valence_top_at": "zone-boundary point k = (0, 1, 0)", "conduction_bottom_at": "near k = (0.03, 0.01, 0.01)", "valence_spin_splitting_meV": 0, "valence_spin_splitting_coefficient_α_eV_Å": "under 0.05", "conduction_spin_splitting_meV": 13, "conduction_spin_splitting_coefficient_α_eV_Å": 0.22}, "structure": {"cell": {"a": 6.803, "b": 9.901, "c": 7.295}, "sites": [["Cs", "4b", 0.25, 0.132, 0], ["W", "4b", 0.25, 0.7426, 0.2614], ["As", "4a", 0, 0, 0.4897], ["O", "4b", 0.25, 0.064, 0.4894], ["O", "4b", 0.25, 0.6779, 0.4933], ["O", "8c", 0.0543, 0.6262, 0.813], ["O", "8c", 0.0548, 0.6246, 0.169]], "relaxed_in": "r²SCAN", "starting_structure": "a guess, made by putting other elements into another crystal's structure, and relaxing or resizing it with learned potentials"}, "ground_state": {"method": "r²SCAN", "program": "dft", "energy_above_hull_meV_per_atom": 10, "magnetic_order": "none"}, "notes_on_the_results": {"notes": ["Without the coupling, neither edge is a threefold level that lies clear of the other bands, so no split-off energy is given.", "Spins at the valence edge: the band's two branches lie within 1 meV of each other. Near the zone-boundary point k = (0, 1, 0) they have no splitting that is linear in k, or one with a coefficient under 0.05 eV Å. The fit gives about 0.029, which is too small to be resolved here.", "Spins at the conduction edge: the band's two branches lie 13 meV apart. The edge lies 0.030 Å⁻¹ from Γ, where time reversal makes them meet, and 3.0 meV lower than the band there. Near Γ they part by 2αk, with a linear coefficient α of 0.22 eV Å along [1 0 0], 0.08 along [0 1 0], and next to nothing at right angles to both. The spins mix Rashba's pattern with Dresselhaus's. Their component along any one axis makes up at most 89% of their squared length, with each direction of k weighted by its splitting squared. Rashba's pattern makes up 19% of the spins' squared length, with the same weights."]}, "run_times": {"this_property": ["r²SCAN+SOC single point with band energies (18 atoms, 48 k-points, with a search for the band edges over many further k-points): 2.0 min on 16 vCPUs (Intel Xeon)."]}}